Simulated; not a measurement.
{"formula": "SrP", "space_group": "P-62m", "property": "electronic permittivity and Born charges", "method": {"name": "HSE06 perturbation theory, with the ions held, on the structure from r²SCAN+rVV10", "program": "dft", "known_error": "In our tests of HSE06 on 19 crystals without moments, the electronic permittivity was typically 2% from the measured one, and at worst 35% too low."}, "notes": ["The indices and the reflectance, at normal incidence, hold well below the gap and above the vibrations, and the polarisability is by Clausius and Mossotti's relation. A single permittivity is a mean over directions, and the single index and the reflectance follow from the mean electronic permittivity. The principal indices are listed lowest first, and the birefringence is their spread.", "Tensors have x along a and y in the plane of a and b, and a Born tensor is that of the atom at its site's listed position, with a row for each direction of the field. An element's sites are numbered in the structure's order.", "The structure's stability wasn't tested in HSE06."], "caution": "Some of these results are doubtful; see the notes after them.", "structure": {"cell": {"a": 8.045, "c": 6.022}, "sites": [["Sr", "3f", 0.305, 0, 0], ["Sr", "3g", 0.6399, 0, 0.5], ["P", "2e", 0, 0, 0.3132], ["P", "4h", "1/3", "2/3", 0.1921]], "relaxed_in": "r²SCAN+rVV10", "starting_structure": "a measured one from the Crystallography Open Database"}, "values": {"electronic_permittivity": 6.4, "refractive_index": 2.53, "principal_refractive_indices": [2.372, 2.372, 2.818], "birefringence": 0.447, "reflectance_below_the_gap": 0.188, "electronic_polarisability_Å3_per_formula_unit": 8.63, "electronic_permittivity_tensor": [[5.62, 0, 0], [0, 5.62, 0], [0, 0, 7.94]], "born_charges_e": [{"site": "Sr1", "mean": 1.97, "tensor": [[2.1, 0, 0], [0, 2.0, 0], [0, 0, 1.8]]}, {"site": "Sr2", "mean": 2.24, "tensor": [[2.11, 0, 0], [0, 2.15, 0], [0, 0, 2.47]]}, {"site": "P1", "mean": -2.09, "tensor": [[-2.09, 0, 0], [0, -2.09, 0], [0, 0, -2.07]]}, {"site": "P2", "mean": -2.11, "tensor": [[-2.09, 0.02, 0], [-0.02, -2.09, 0], [0, 0, -2.17]]}]}, "ground_state": {"method": "r²SCAN+rVV10", "program": "dft", "energy_above_hull_meV_per_atom": 0, "magnetic_order": "none"}, "notes_on_the_results": {"notes": ["The field's k-mesh was a little too coarse. So the response is corrected by two thirds of the change that r²SCAN shows from that mesh to a converged one, since HSE06's electronic permittivity changed by about that share in our tests. Uncorrected, its mean is 6.33.", "Where the gap without exact exchange is narrow or closed, as it is here, HSE06's electronic permittivity can be far off.", "The remaining notes are on the crystal's structure and ground state.", "At its size, the gap in r²SCAN+rVV10 is typically 20 to 40% too narrow, by our tests, and can be under half the real one."]}, "run_times": {"this_property": ["HSE06 single point (12 atoms, 36 k-points): 33 s on 16 vCPUs (AMD EPYC).", "HSE06 DFPT permittivity and Born charges with their ground state (12 atoms, 36 k-points): 8.0 min on 16 vCPUs (Intel Xeon).", "r²SCAN DFPT permittivity and Born charges with their ground state, 2 runs (12 atoms): 31 s (36 k-points) and 80 s (80 k-points, 288-point k-mesh for the field's response in a reduced basis) on 16 vCPUs (AMD EPYC).", "Together these used 2.8 vCPU-hours."]}}